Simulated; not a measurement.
{"formula": "Co4IrS8", "space_group": "C2/m", "property": "plasma frequency and Fermi velocity", "method": {"name": "r²SCAN", "program": "The DFT code and BoltzTraP2 26.3.1", "known_error": "In our tests on 28 metals, its plasma frequencies missed the measured ones by 13% in the median and were mostly too high, most of all in the magnets Fe and FeSn, at 1.7 and 2.6 times the measured."}, "notes": ["BoltzTraP2 interpolated the bands from 390 irreducible k-points. The sums over the Fermi surface are at 300 K, without spin–orbit coupling. The plasma frequency is Drude's, unscreened. All electrons are taken to have one mean free path λ, which isn't calculated. Correlations that make electrons heavier are left out.", "These are the figures of the magnetic order that is given, and can change much with that order.", "The remaining notes are on the crystal's structure and ground state.", "The magnetic orders were compared without spin–orbit coupling, which is strong on Ir, and can change which is lowest.", "r²SCAN can give a metal moments that are too large, or that the real one lacks, and can choose the wrong order."], "caution": "Some of these results are doubtful; see the notes after them.", "values": {"plasma_frequency_eV": 0.61, "rms_fermi_velocity_1e5_m_per_s": 1.67, "resistivity_times_mean_free_path_1e-16_ohm_m2": 265, "lowest_plasma_frequency_eV": 0.56, "highest_plasma_frequency_eV": 0.65, "resistivity_times_mean_free_path_along_best_axis_1e-16_ohm_m2": 241, "resistivity_times_mean_free_path_along_worst_axis_1e-16_ohm_m2": 286}, "structure": {"cell": {"a": 10.315, "b": 6.726, "c": 7.707, "beta": 131.34}, "sites": [["Co", "4g", 0, 0.2654, 0], ["Co", "4i", 0.2692, 0, 0.5098], ["Ir", "2c", 0, 0, 0.5], ["S", "4i", 0.0191, 0, 0.8263], ["S", "4i", 0.4625, 0, 0.1616], ["S", "8j", 0.2215, 0.2423, 0.6677]], "relaxed_in": "r²SCAN", "starting_structure": "a calculated one from the Alexandria database"}, "ground_state": {"method": "r²SCAN", "program": "dft", "energy_above_hull_meV_per_atom": 81, "magnetic_order": "antiferromagnetic", "kind_of_order_is_decided_in_this_method": false}, "notes_on_the_results": {"notes": ["The plasma frequency is 0.65 eV at 17° from a, 0.62 along b and 0.56 at 17° from the normal to the ab plane, with a root mean square of 0.61. On their own k-mesh, these sums have 0.079 states per eV and atom at the Fermi level.", "The resistivity times λ is 241 × 10⁻¹⁶ Ω m² at 8° from a, 272 along b and 286 at 8° from the normal to the ab plane, with a harmonic mean of 265.", "In this method it has few carriers, whose number rests on a slight overlap of the bands, so these figures are only rough.", "The remaining notes are on the crystal's structure and ground state.", "The magnetic order is undecided, since the lowest states are too close to rank with confidence.", "The ground state's bands, in r²SCAN, touch or overlap only slightly, and that functional can close a real gap.", "Spin–orbit coupling takes the ground state's density of states at the Fermi level from 0.11 to 0.07 per eV per atom."]}, "run_times": {"this_property": ["r²SCAN single point with band energies, 6 runs (26 atoms, 256 k-points, spin-polarised): from 81 s (bands at 53 k-points) to 3.1 min (bands at 320 k-points) on 16 vCPUs (AMD EPYC), summing to 12 min.", "BoltzTraP2, band interpolation and Boltzmann transport, 3 runs (26 atoms, 16 bands): from 3 s (53 irreducible k-points) to 4 s (390 irreducible k-points) on 4 vCPUs (AMD EPYC), summing to 10 s.", "Together these used 3.3 vCPU-hours."]}}